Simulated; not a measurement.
{"formula": "Zr4CN", "space_group": "Imma", "property": "magnetic moments under pressure", "method": {"name": "r²SCAN, from cells of slightly less and more volume with the shape and atoms relaxed, at 0 K", "program": "dft", "known_error": "In our tests of r²SCAN on three strongly magnetic metals, the net moment's fall with pressure was within 12% of the measured one in two of them, but three times too small in YFe₂, and in 29 crystals whose d ln m/d ln V was 1 or more, another meta-GGA found no magnetic order in half, and typically differed by a factor of two in the rest."}, "caution": "The crystal's structure or ground state is in some doubt; see the notes after the results.", "structure": {"cell": {"a": 6.603, "b": 6.585, "c": 9.294}, "sites": [["Zr", "8h", 0, 0.0087, 0.2447], ["Zr", "8i", 0.2367, 0.25, 0.0049], ["C", "4c", 0.25, 0.25, 0.25], ["N", "4a", 0, 0, 0]], "relaxed_in": "r²SCAN", "starting_structure": "a calculated one from the Alexandria database"}, "values": {"log_moment_slope_with_log_volume": -4.75, "hydrostatic_bulk_modulus_GPa": 137}, "ground_state": {"method": "r²SCAN", "program": "dft", "energy_above_hull_meV_per_atom": 42, "magnetic_order": "ferromagnetic", "kind_of_order_is_decided_in_this_method": false}, "notes_on_the_results": {"notes": ["With 2% less and more volume (steps of 0.02 in ln V), and the shape and atoms relaxed, in the same magnetic order, the pressure changes by +2.88 and −2.60 GPa, which is a bulk modulus of 137 GPa. Each 1% of volume changes a by 0.32%, b by 0.33% and c by 0.35%.", "The integral of the spin density's size, which is 0.08 μB per atom, changes by +8.07% when squeezed and by −10.94% when stretched, so d ln m/d ln V is −4.75. The net moment changes by +0.040 and −0.052 μB per formula unit.", "The remaining notes are on the crystal's structure and ground state.", "Another structure of this formula, one from Alexandria in space group I4_1md, lies 8 meV per atom below the crystal.", "The magnetic order is undecided, since the lowest states are too close to rank with confidence. DFT often gives a metal weak moments that the real one lacks, so this one's may not be real."]}, "run_times": {"this_property": ["r²SCAN relaxation in a fixed cell, 8 runs (12 atoms, 432 k-points, spin-polarised): from 22 s (2 steps) to 38 s (4 steps) on 16 vCPUs (AMD EPYC), summing to 4.1 min."]}}